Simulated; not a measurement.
{"formula": "K4Ru2H7P4O18", "space_group": "P2_1/c", "property": "electric field gradients and quadrupole couplings", "method": {"name": "r²SCAN", "program": "dft", "known_error": "In our tests on 74 crystals, none a known magnet or with a U, 83 quadrupole couplings lay typically 10% from the measured ones, but small ones can be far off, and in four salts with nearly degenerate d orbitals Fe's Mössbauer splittings were mostly 1.6 to 3 times too large."}, "notes": ["The gradients are for atoms at rest. Vzz is the tensor's principal value of largest size. A coupling is the size of eQVzz/h, for the isotope's tabulated quadrupole moment Q (Stone, IAEA, INDC(NDS)-0833, 2021). A site's number counts its element's sites in the structure's order.", "The gradients are those of the magnetic state, whose order, uneven filling of the orbitals or slight distortion can give a site a gradient or an asymmetry that the structure's symmetry forbids. Where it makes a site's atoms differ, the largest is given. An NQR line leaves out the hyperfine field of that order, which would split it.", "Our tests had no ²H. Where water or a CH₃, NH₃ or NH₄ group turns, a measured coupling is an average, and can be far smaller.", "The remaining notes are on the crystal's structure and ground state.", "r²SCAN can choose the wrong magnetic order, or give one to a crystal that really has none."], "caution": "Some of these results are doubtful; see the notes after them.", "structure": {"cell": {"a": 9.085, "b": 9.352, "c": 13.566, "beta": 131.17}, "sites": [["K", "4e", 0.1307, 0.1212, 0.2784], ["K", "4e", 0.2884, 0.7298, 0.1548], ["Ru", "4e", 0.392, 0.0329, 0.8923], ["H", "2a", 0, 0, 0], ["H", "4e", 0.0489, 0.095, 0.6296], ["H", "4e", 0.2239, 0.1207, 0.6306], ["H", "4e", 0.4798, 0.1333, 0.5972], ["P", "4e", 0.2518, 0.135, 0.0358], ["P", "4e", 0.3256, 0.7122, 0.9289], ["O", "4e", 0.0796, 0.1134, 0.0321], ["O", "4e", 0.1667, 0.645, 0.9186], ["O", "4e", 0.1796, 0.0623, 0.6676], ["O", "4e", 0.1845, 0.1022, 0.8989], ["O", "4e", 0.2537, 0.6593, 0.3346], ["O", "4e", 0.3165, 0.2097, 0.5756], ["O", "4e", 0.3986, 0.5961, 0.8847], ["O", "4e", 0.4201, 0.0291, 0.1351], ["O", "4e", 0.5, 0.7367, 0.5698]], "relaxed_in": "r²SCAN", "starting_structure": "a calculated one from the Materials Project"}, "values": {"sites": {"K1": {"Vzz_1e21_V_per_m2": 1.74, "asymmetry": 0.91, "Vzz_axis": "towards a neighbouring O", "isotope": "39K", "quadrupole_coupling_size_MHz": 2.53, "highest_NQR_line_MHz": 1.43}, "K2": {"Vzz_1e21_V_per_m2": -1.94, "asymmetry": 0.2, "Vzz_axis": "towards a neighbouring O", "isotope": "39K", "quadrupole_coupling_size_MHz": 2.83, "highest_NQR_line_MHz": 1.42}, "Ru": {"Vzz_1e21_V_per_m2": 1.92, "asymmetry": 0.11, "isotope": "101Ru", "quadrupole_coupling_size_MHz": 21.3, "highest_NQR_line_MHz": 6.38}, "H1": {"Vzz_1e21_V_per_m2": 0.5, "asymmetry": 0.5, "isotope": "2H", "quadrupole_coupling_size_MHz": 0.035, "highest_NQR_line_MHz": 0.03}, "H2": {"Vzz_1e21_V_per_m2": 3.28, "asymmetry": 0.11, "isotope": "2H", "quadrupole_coupling_size_MHz": 0.227, "highest_NQR_line_MHz": 0.176}, "H3": {"Vzz_1e21_V_per_m2": 3.02, "asymmetry": 0.13, "isotope": "2H", "quadrupole_coupling_size_MHz": 0.208, "highest_NQR_line_MHz": 0.163}, "H4": {"Vzz_1e21_V_per_m2": 2.08, "asymmetry": 0.13, "isotope": "2H", "quadrupole_coupling_size_MHz": 0.143, "highest_NQR_line_MHz": 0.112}, "P1": {"Vzz_1e21_V_per_m2": -1.62, "asymmetry": 0.73}, "P2": {"Vzz_1e21_V_per_m2": -3.58, "asymmetry": 0.17}, "O1": {"Vzz_1e21_V_per_m2": 9.13, "asymmetry": 0.39, "isotope": "17O", "quadrupole_coupling_size_MHz": 5.65, "highest_NQR_line_MHz": 1.65}, "O2": {"Vzz_1e21_V_per_m2": 8.23, "asymmetry": 0.05, "isotope": "17O", "quadrupole_coupling_size_MHz": 5.09, "highest_NQR_line_MHz": 1.53}, "O3": {"Vzz_1e21_V_per_m2": -11.6, "asymmetry": 0.83, "isotope": "17O", "quadrupole_coupling_size_MHz": 7.17, "highest_NQR_line_MHz": 1.95}, "O4": {"Vzz_1e21_V_per_m2": 8.93, "asymmetry": 0.72, "isotope": "17O", "quadrupole_coupling_size_MHz": 5.53, "highest_NQR_line_MHz": 1.53}, "O5": {"Vzz_1e21_V_per_m2": 9.11, "asymmetry": 0.65, "isotope": "17O", "quadrupole_coupling_size_MHz": 5.64, "highest_NQR_line_MHz": 1.58}, "O6": {"Vzz_1e21_V_per_m2": 8.33, "asymmetry": 0.22, "isotope": "17O", "quadrupole_coupling_size_MHz": 5.15, "highest_NQR_line_MHz": 1.53}, "O7": {"Vzz_1e21_V_per_m2": 10.4, "asymmetry": 0.91, "isotope": "17O", "quadrupole_coupling_size_MHz": 6.45, "highest_NQR_line_MHz": 1.73}, "O8": {"Vzz_1e21_V_per_m2": 8.84, "asymmetry": 0.69, "isotope": "17O", "quadrupole_coupling_size_MHz": 5.47, "highest_NQR_line_MHz": 1.52}, "O9": {"Vzz_1e21_V_per_m2": 9.3, "asymmetry": 0.55, "isotope": "17O", "quadrupole_coupling_size_MHz": 5.76, "highest_NQR_line_MHz": 1.64}}}, "ground_state": {"method": "r²SCAN", "program": "dft", "energy_above_hull_meV_per_atom": 10, "magnetic_order": "ferromagnetic", "kind_of_order_is_decided_in_this_method": false}, "notes_on_the_results": {"notes": ["Where the asymmetry is near 1, Vzz's sign and axis say little.", "The remaining notes are on the crystal's structure and ground state.", "The magnetic order is undecided, since the lowest states are too close to rank with confidence.", "Without a U, the gap in r²SCAN of a compound with moments on an open d shell can be several times too narrow.", "The ground state leaves out spin–orbit coupling, which is strong on Ru, and can change or remove the moments, and with them the order and any gap."]}, "run_times": {"this_property": ["r²SCAN single point with electric field gradients (70 atoms, 54 k-points, spin-polarised): 1.8 min on 16 vCPUs (AMD EPYC)."]}}